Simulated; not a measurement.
{"formula": "Na2InF5", "space_group": "Cmcm", "property": "relaxed structure and formation energy", "method": {"name": "r²SCAN", "program": "dft", "known_error": "On oxides and halides in our tests, it missed measured formation enthalpies by 0.07 eV per atom and volumes by 1% on average. Its competing phases and elements may have used any of our builds. Put on one zero, their energies agreed within 0.13 meV per atom in nine of ten, but about one magnetic run in fifty ended in another state."}, "notes": ["A learned potential took the relaxation's first steps, and DFT finished it. No distortion of lower symmetry was looked for, except any that an order of spins or orbitals brings, so the crystal may be unstable against one.", "The hull is built from a list of measured and predicted phases of these elements, in the same method. Most of those were relaxed by a learned potential and then loosely by DFT, which in a few left the potential's cell as it was.", "A label such as F1 counts that element's sites, in the structure's order.", "The formation energy is relative to bcc Na, tetragonal In and F₂ molecules.", "Our list of phases has no other structure of this formula, so none was compared.", "The gap of a halide in r²SCAN is typically 25 to 35% too narrow, by our tests."], "structure": {"cell": {"a": 4.175, "b": 11.259, "c": 10.963}, "sites": [["Na", "8f", 0, 0.1404, 0.0621], ["In", "4c", 0, 0.8248, 0.25], ["F", "4c", 0, 0.284, 0.25], ["F", "8f", 0, 0.0466, 0.62], ["F", "8f", 0, 0.2903, 0.6009]], "relaxed_in": "r²SCAN", "before_relaxation": {"source": "a calculated one from the Open Quantum Materials Database", "space_group": "Cmcm", "cell": {"a": 4.133, "b": 10.89, "c": 10.676}, "sites": [["Na", "8f", 0, 0.1425, 0.0623], ["In", "4c", 0, 0.8195, 0.25], ["F", "4c", 0, 0.2714, 0.25], ["F", "8f", 0, 0.0449, 0.6195], ["F", "8f", 0, 0.2991, 0.5957]]}}, "values": {"formation_energy_eV_per_atom": -2.902, "energy_above_hull_meV_per_atom": 27, "cohesive_energy_eV_per_atom": 4.02, "band_gap_eV": 5.63, "gap_is_direct": false, "least_direct_gap_eV": 5.65, "density_g_per_cm3": 3.3, "volume_Å3_per_atom": 16.1, "magnetic_order": "none", "dimensions_of_bonding": 3, "is_polar": false, "nearest_neighbours_Å": {"In–F": 2.03, "Na–F": 2.2}, "neighbours": {"Na": "6 F at 2.20 to 2.62 Å", "In": "6 F (2 at 2.03, 2 at 2.09 and 2 at 2.14 Å) [InF₆ octahedron, angles 82 to 103°]", "F1": "2 In at 2.14 Å (155° apart) and 2 Na at 2.62 Å", "F2": "1 In at 2.03 Å and 2 Na at 2.20 and 2.26 Å", "F3": "1 In at 2.09 Å and 3 Na (2 at 2.27 and 1 at 2.46 Å)"}, "shortest_distances_of_other_pairs_Å": {"Na–Na": 3.44, "Na–In": 3.44}, "lowest_mixture_of_other_formulas": [{"formula": "Na3InF6", "space_group": "P2_1/c", "share_of_atoms": 0.625, "formation_energy_eV_per_atom": -2.945, "structure_is_from": "the Materials Project"}, {"formula": "NaInF4", "space_group": "P2_1", "share_of_atoms": 0.375, "formation_energy_eV_per_atom": -2.9, "structure_is_from": "our own calculations"}], "energy_above_that_mixture_meV_per_atom": 27}, "notes_on_the_results": {"notes": ["Through its 6 F, Na shares edges with 3 Na and 3 In, and corners with 3 Na (Na–F–Na 104 to 134°) and 1 In. Through its 6 F, In shares edges with 6 Na, and corners with 2 Na and 2 In (In–F–In 155°).", "The relaxed crystal is itself among the listed phases, one from OQMD.", "No moments survive from a start with parallel spins.", "The band gap is indirect, from the zone-boundary point k = (0.5, 0.5, 0) to Γ. The least direct gap lies at Γ. Here k is in the reciprocal axes of the conventional cell."]}, "run_times": {"relaxation_and_ground_state": ["The learned potential PET-MAD, first guess at the structure, which DFT may not use (16 atoms): 9 s on 4 vCPUs (AMD EPYC).", "r²SCAN single point, 2 runs (16 atoms): 11 s (48 k-points, spin-polarised) and 22 s (180 k-points) on 4 vCPUs (Intel Xeon).", "r²SCAN relaxation (16 atoms, 48 k-points, 5 steps): 13 s on 4 vCPUs (Intel Xeon).", "r²SCAN single point with band energies (16 atoms, 48 k-points, bands at 51 k-points): 5 s on 16 vCPUs (Intel Xeon).", "r²SCAN single point with band energies (16 atoms, 48 k-points, bands at 9 k-points): 16 s on 4 vCPUs (Intel Xeon).", "Together these used 6.1 vCPU-minutes."]}}